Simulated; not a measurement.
{"series": "NH₃ splitting across the bonds of hydrogenated amorphous carbon (a-C:H) with 36% H", "what_changes": "the bond", "about": "These values are gathered from the members' own records, and the series may have further members that aren't given here. A pair of members is compared in the methods that have both. The methods disagree on it if two put it in opposite orders, each by more than any stated margin, and it's otherwise too close to tell if one is within that margin. Signs are counted likewise. A percentage is null where the mean size is within the margin. Agreement between methods doesn't show that they're right.", "quantities": [{"quantity": "the lowest top over the free gas, in eV", "methods_and_checks": ["Plane-wave PAW DFT in VASP 6.6.1, at Γ, in periodic amorphous cells with no surface, which a learned potential quenched or annealed and DFT relaxed. The learned potential PET-MAD searched the bonds, and r²SCAN+rVV10 repeated a few. The other methods are single points at its structures. A molecule H–Y splits across a bond M–X, to give M–Y and X–H. It reacts, with no second one to help it, and energies have no zero-point term. A top is a path's highest saddle, and its barrier counts from the lowest minimum found before it, inside the film. A lowest value is among the few bonds that DFT repeated, and a typical one is a mean over about three near the potential's median. Energies over the free gas include the strain of making room in a cell of fixed volume, which a surface would spare, and which can outweigh the bonds' own energies in a dense film or for a large molecule. At a metal, Y usually ends among several cations, of which M is only one and needn't be the nearest, so a film's different bonds can give much the same products. In a silicate X may have no second Si, so that the reaction there cuts no bridge between two Si. These reactions missed our thin check against measurements: the lowest energies of reaction were about 1.1 eV (530%) too low, the measured ones lay between our lowest and typical ones, and one of three orders was wrong. In small molecules all four functionals put such tops about 0.2 eV (15%) under CCSD(T)'s, so their agreement doesn't bound the error. A typical value is also unsure by about 0.2 eV (11 to 27%), from the choice of bonds. In films with a metal, a harder search moved values by up to 0.4 eV (about half their size), and a large molecule's typical ones by far more."], "agreement": {"margin": 0.1, "all methods": {"on_each_pair's_order": {"agree": 1, "disagree": 0}}, "r²SCAN against r²SCAN+rVV10": {"on_each_pair's_order": {"agree": 1, "disagree": 0}, "mean_difference": 0.305, "mean_absolute_difference_as_percent_of_the_mean_size": 15.0}, "rev-vdW-DF2 against r²SCAN+rVV10": {"on_each_pair's_order": {"agree": 1, "disagree": 0}, "mean_difference": -0.02, "mean_absolute_difference_as_percent_of_the_mean_size": 1.0}, "PBE0-D3(BJ) against r²SCAN+rVV10": {"on_each_pair's_order": {"agree": 1, "disagree": 0}, "mean_difference": 0.115, "mean_absolute_difference_as_percent_of_the_mean_size": 5.7}}}, {"quantity": "the barrier at the bond with the lowest top, in eV", "methods_and_checks": ["Plane-wave PAW DFT in VASP 6.6.1, at Γ, in periodic amorphous cells with no surface, which a learned potential quenched or annealed and DFT relaxed. The learned potential PET-MAD searched the bonds, and r²SCAN+rVV10 repeated a few. The other methods are single points at its structures. A molecule H–Y splits across a bond M–X, to give M–Y and X–H. It reacts, with no second one to help it, and energies have no zero-point term. A top is a path's highest saddle, and its barrier counts from the lowest minimum found before it, inside the film. A lowest value is among the few bonds that DFT repeated, and a typical one is a mean over about three near the potential's median. Energies over the free gas include the strain of making room in a cell of fixed volume, which a surface would spare, and which can outweigh the bonds' own energies in a dense film or for a large molecule. At a metal, Y usually ends among several cations, of which M is only one and needn't be the nearest, so a film's different bonds can give much the same products. In a silicate X may have no second Si, so that the reaction there cuts no bridge between two Si. These reactions missed our thin check against measurements: the lowest energies of reaction were about 1.1 eV (530%) too low, the measured ones lay between our lowest and typical ones, and one of three orders was wrong. In small molecules all four functionals put such tops about 0.2 eV (15%) under CCSD(T)'s, so their agreement doesn't bound the error. A typical value is also unsure by about 0.2 eV (11 to 27%), from the choice of bonds. In films with a metal, a harder search moved values by up to 0.4 eV (about half their size), and a large molecule's typical ones by far more."], "agreement": {"margin": 0.1, "all methods": {"on_each_pair's_order": {"agree": 0, "disagree": 0, "too_close_to_tell": 1}}, "r²SCAN against r²SCAN+rVV10": {"on_each_pair's_order": {"agree": 1, "disagree": 0}, "mean_difference": 0.02, "mean_absolute_difference_as_percent_of_the_mean_size": 1.0}, "rev-vdW-DF2 against r²SCAN+rVV10": {"on_each_pair's_order": {"agree": 1, "disagree": 0}, "mean_difference": -0.13, "mean_absolute_difference_as_percent_of_the_mean_size": 6.4}, "PBE0-D3(BJ) against r²SCAN+rVV10": {"on_each_pair's_order": {"agree": 0, "disagree": 0, "too_close_to_tell": 1}, "mean_difference": 0.075, "mean_absolute_difference_as_percent_of_the_mean_size": 5.2}}}, {"quantity": "the lowest energy of reaction, in eV", "methods_and_checks": ["Plane-wave PAW DFT in VASP 6.6.1, at Γ, in periodic amorphous cells with no surface, which a learned potential quenched or annealed and DFT relaxed. The learned potential PET-MAD searched the bonds, and r²SCAN+rVV10 repeated a few. The other methods are single points at its structures. A molecule H–Y splits across a bond M–X, to give M–Y and X–H. It reacts, with no second one to help it, and energies have no zero-point term. A top is a path's highest saddle, and its barrier counts from the lowest minimum found before it, inside the film. A lowest value is among the few bonds that DFT repeated, and a typical one is a mean over about three near the potential's median. Energies over the free gas include the strain of making room in a cell of fixed volume, which a surface would spare, and which can outweigh the bonds' own energies in a dense film or for a large molecule. At a metal, Y usually ends among several cations, of which M is only one and needn't be the nearest, so a film's different bonds can give much the same products. In a silicate X may have no second Si, so that the reaction there cuts no bridge between two Si. These reactions missed our thin check against measurements: the lowest energies of reaction were about 1.1 eV (530%) too low, the measured ones lay between our lowest and typical ones, and one of three orders was wrong. In small molecules all four functionals put such tops about 0.2 eV (15%) under CCSD(T)'s, so their agreement doesn't bound the error. A typical value is also unsure by about 0.2 eV (11 to 27%), from the choice of bonds. In films with a metal, a harder search moved values by up to 0.4 eV (about half their size), and a large molecule's typical ones by far more."], "agreement": {"margin": 0.1, "all methods": {"on_each_pair's_order": {"agree": 0, "disagree": 0, "too_close_to_tell": 1}}, "r²SCAN against r²SCAN+rVV10": {"on_each_pair's_order": {"agree": 0, "disagree": 0, "too_close_to_tell": 1}, "mean_difference": 0.27, "mean_absolute_difference_as_percent_of_the_mean_size": 26.5}, "rev-vdW-DF2 against r²SCAN+rVV10": {"on_each_pair's_order": {"agree": 0, "disagree": 0, "too_close_to_tell": 1}, "mean_difference": 0.135, "mean_absolute_difference_as_percent_of_the_mean_size": 13.2}, "PBE0-D3(BJ) against r²SCAN+rVV10": {"on_each_pair's_order": {"agree": 0, "disagree": 0, "too_close_to_tell": 1}, "mean_difference": 0.0, "mean_absolute_difference_as_percent_of_the_mean_size": 2.9}}}, {"quantity": "a typical top over the free gas, in eV", "methods_and_checks": ["Plane-wave PAW DFT in VASP 6.6.1, at Γ, in periodic amorphous cells with no surface, which a learned potential quenched or annealed and DFT relaxed. The learned potential PET-MAD searched the bonds, and r²SCAN+rVV10 repeated a few. The other methods are single points at its structures. A molecule H–Y splits across a bond M–X, to give M–Y and X–H. It reacts, with no second one to help it, and energies have no zero-point term. A top is a path's highest saddle, and its barrier counts from the lowest minimum found before it, inside the film. A lowest value is among the few bonds that DFT repeated, and a typical one is a mean over about three near the potential's median. Energies over the free gas include the strain of making room in a cell of fixed volume, which a surface would spare, and which can outweigh the bonds' own energies in a dense film or for a large molecule. At a metal, Y usually ends among several cations, of which M is only one and needn't be the nearest, so a film's different bonds can give much the same products. In a silicate X may have no second Si, so that the reaction there cuts no bridge between two Si. These reactions missed our thin check against measurements: the lowest energies of reaction were about 1.1 eV (530%) too low, the measured ones lay between our lowest and typical ones, and one of three orders was wrong. In small molecules all four functionals put such tops about 0.2 eV (15%) under CCSD(T)'s, so their agreement doesn't bound the error. A typical value is also unsure by about 0.2 eV (11 to 27%), from the choice of bonds. In films with a metal, a harder search moved values by up to 0.4 eV (about half their size), and a large molecule's typical ones by far more."], "agreement": {"margin": 0.1, "all methods": {"on_each_pair's_order": {"agree": 1, "disagree": 0}}, "r²SCAN against r²SCAN+rVV10": {"on_each_pair's_order": {"agree": 1, "disagree": 0}, "mean_difference": 0.3, "mean_absolute_difference_as_percent_of_the_mean_size": 7.7}, "rev-vdW-DF2 against r²SCAN+rVV10": {"on_each_pair's_order": {"agree": 1, "disagree": 0}, "mean_difference": -0.09, "mean_absolute_difference_as_percent_of_the_mean_size": 2.3}, "PBE0-D3(BJ) against r²SCAN+rVV10": {"on_each_pair's_order": {"agree": 1, "disagree": 0}, "mean_difference": 0.165, "mean_absolute_difference_as_percent_of_the_mean_size": 4.2}}}, {"quantity": "a typical barrier, in eV", "methods_and_checks": ["Plane-wave PAW DFT in VASP 6.6.1, at Γ, in periodic amorphous cells with no surface, which a learned potential quenched or annealed and DFT relaxed. The learned potential PET-MAD searched the bonds, and r²SCAN+rVV10 repeated a few. The other methods are single points at its structures. A molecule H–Y splits across a bond M–X, to give M–Y and X–H. It reacts, with no second one to help it, and energies have no zero-point term. A top is a path's highest saddle, and its barrier counts from the lowest minimum found before it, inside the film. A lowest value is among the few bonds that DFT repeated, and a typical one is a mean over about three near the potential's median. Energies over the free gas include the strain of making room in a cell of fixed volume, which a surface would spare, and which can outweigh the bonds' own energies in a dense film or for a large molecule. At a metal, Y usually ends among several cations, of which M is only one and needn't be the nearest, so a film's different bonds can give much the same products. In a silicate X may have no second Si, so that the reaction there cuts no bridge between two Si. These reactions missed our thin check against measurements: the lowest energies of reaction were about 1.1 eV (530%) too low, the measured ones lay between our lowest and typical ones, and one of three orders was wrong. In small molecules all four functionals put such tops about 0.2 eV (15%) under CCSD(T)'s, so their agreement doesn't bound the error. A typical value is also unsure by about 0.2 eV (11 to 27%), from the choice of bonds. In films with a metal, a harder search moved values by up to 0.4 eV (about half their size), and a large molecule's typical ones by far more."], "agreement": {"margin": 0.1, "all methods": {"on_each_pair's_order": {"agree": 1, "disagree": 0}}, "r²SCAN against r²SCAN+rVV10": {"on_each_pair's_order": {"agree": 1, "disagree": 0}, "mean_difference": 0.025, "mean_absolute_difference_as_percent_of_the_mean_size": 0.6}, "rev-vdW-DF2 against r²SCAN+rVV10": {"on_each_pair's_order": {"agree": 1, "disagree": 0}, "mean_difference": -0.155, "mean_absolute_difference_as_percent_of_the_mean_size": 3.9}, "PBE0-D3(BJ) against r²SCAN+rVV10": {"on_each_pair's_order": {"agree": 1, "disagree": 0}, "mean_difference": 0.13, "mean_absolute_difference_as_percent_of_the_mean_size": 3.3}}}, {"quantity": "a typical energy of reaction, in eV"}]}